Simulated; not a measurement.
{"formula": "Cu2(OH)3Cl", "space_group": "C2/m", "property": "band gap", "method": {"name": "HSE06, without phonons or spin–orbit coupling", "program": "dft", "known_error": "In our tests on nine magnetic oxides of copper, HSE06's gap was always wider than the measured one, by 1.4 eV on average."}, "notes": ["The least direct gap is taken within one spin.", "Excitations within a partly filled d shell can absorb light far below this gap.", "Coordinates of k are in the reciprocal axes of the conventional cell.", "The remaining notes are on the crystal's structure and ground state.", "A measured crystal that otherwise matches it is reported with a distortion to a lower symmetry, which the calculated one lacks.", "r²SCAN can choose the wrong magnetic order, or give one to a crystal that really has none."], "caution": "The crystal's structure or ground state is in some doubt; see the notes after the results.", "values": {"band_gap_eV": 3.19, "gap_type": "between opposite spins", "valence_top_at": "Γ", "conduction_bottom_at": "zone-boundary point k = (1, 0, 0)", "least_direct_gap_eV": 3.53, "least_direct_gap_at": "zone-boundary point k = (1, 0, 0)", "sizes_of_the_largest_moments_within_atomic_spheres_μB": {"Cu": 0.78}}, "structure": {"cell": {"a": 10.021, "b": 6.824, "c": 6.147, "beta": 116.3}, "sites": [["Cu", "2a", 0, 0, 0], ["Cu", "2c", 0, 0, 0.5], ["Cu", "4e", 0.25, 0.25, 0], ["O", "4i", 0.2179, 0, 0.1441], ["O", "8j", 0.0475, 0.193, 0.7602], ["H", "4i", 0.2634, 0, 0.3221], ["H", "8j", 0.0208, 0.3043, 0.2842], ["Cl", "4i", 0.3131, 0, 0.6914]], "relaxed_in": "r²SCAN", "starting_structure": "a calculated one from the Materials Project"}, "ground_state": {"method": "r²SCAN", "program": "dft", "energy_above_hull_meV_per_atom": 6, "band_gap_eV": 0.48, "magnetic_order": "ferrimagnetic"}, "notes_on_the_results": {"notes": ["The valence top is in the spin of the negative moments, and the conduction bottom in the other.", "The remaining notes are on the crystal's structure and ground state.", "The crystal lies 6 meV per atom above another structure of this formula, one from the Materials Project in space group P2_1/c.", "Its opposed Cu moments are equal, as in an antiferromagnet, and it counts as ferrimagnetic only because no symmetry relates their sites."]}, "run_times": {"this_property": ["HSE06 single point with band energies (18 atoms, 36 k-points, bands at 4 k-points, spin-polarised): 31 s on 16 vCPUs (AMD EPYC)."]}}